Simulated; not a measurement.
{"formula": "CdSnSbAs", "space_group": "I2_12_12_1", "property": "band gap", "method": {"name": "HSE06, without phonons or spin–orbit coupling, but for the values that name the coupling", "program": "dft"}, "notes": ["The change that spin–orbit coupling makes to the gap is from HSE06 made self-consistent with it.", "In our tests on 16 gaps under 4 eV, HSE06 with the coupling was 0.2 eV narrower than measured on average, and it can be 1 eV narrower in an ionic crystal."], "caution": "Some of these results are doubtful; see the notes after them.", "values": {"band_gap_eV": 0.11, "gap_type": "direct", "valence_top_at": "Γ", "conduction_bottom_at": "Γ", "least_direct_gap_eV": 0.11, "band_gap_with_spin_orbit_eV": 0.0}, "structure": {"cell": {"a": 6.282, "b": 6.355, "c": 12.459}, "sites": [["Cd", "4c", 0, 0.25, 0.1119], ["Sn", "4c", 0, 0.25, 0.619], ["Sb", "4a", 0.758, 0, 0.25], ["As", "4b", 0.25, 0.9909, 0]], "relaxed_in": "r²SCAN+rVV10", "starting_structure": "a calculated one from the Open Quantum Materials Database"}, "ground_state": {"method": "r²SCAN+rVV10", "program": "dft", "energy_above_hull_meV_per_atom": 21, "band_gap_eV": 0.0, "band_gap_with_spin_orbit_eV": 0.0, "magnetic_order": "none"}, "notes_on_the_results": {"notes": ["With the coupling, any gap is under 0.05 eV.", "The remaining notes are on the crystal's structure and ground state.", "The ground state's bands, in r²SCAN+rVV10, touch or overlap only slightly, and that functional can close a real gap."], "on_the_method": {"known_error": "In our tests on 27 semiconductors to which it gave under 1 eV, HSE06 missed the measured gap by 0.2 eV on average."}}, "run_times": {"this_property": ["HSE06 single point with band energies, 11 runs (8 atoms): from 32 s (48 k-points, bands at 3 k-points) to 60 s (75 k-points, bands at 4 k-points) on 16 vCPUs (AMD EPYC), summing to 7.9 min.", "HSE06+SOC single point with band energies (8 atoms, 48 k-points, bands at 1 k-point): 4.3 min on 32 vCPUs (AMD EPYC).", "Together these used 4.4 vCPU-hours."]}}